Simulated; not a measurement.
{"material": "amorphous Sn₆₄Ga₂₇Mg₉ oxide", "family": "amorphous oxide semiconductors", "design": {"base": "Sn", "second": "Mg", "second_percent": 9, "third": "Ga", "third_percent": 27, "fourth": null, "fourth_percent": 0}, "nominal_atomic_percent": {"Ga": 9.73, "Mg": 3.24, "O": 63.96, "Sn": 23.06}, "method": "One cell of this glass, which learned potentials quenched from the melt and DFT then relaxed. One cell's values scatter about the glass's. Springs kept the hot anions from pairing. So fast a quench leaves more disorder than a real glass has, and the composition may really crystallise or unmix. VASP then calculated the cells in r²SCAN+rVV10 at one k-point, without spin. A cell counts as relaxed if no force is over 0.15 eV/Å. A learned potential proposes how the ions follow a strain or a field, and directions in which it slides are pinned. That can leave one cell's modulus a fifth too high. The moduli are Voigt's averages, an upper bound. Neighbours are counted within 1.32 times the cation's usual distance to its three nearest anions, and their means are over the cations. The mean bond length averages each kind of bond's median. The formation energy is from the elements' crystals and molecules, whose runs had their own cutoff and k-meshes, with no correction. The electrons' responses are plain r²SCAN's. ε∞ is from our DFT code, by perturbation theory on a 3×3×3 mesh, with the cells as VASP had relaxed them. The ions' part of κ is VASP's, with Born charges from a finite field at one k-point. The spectrum is VASP's, of independent electrons on a 3×3×3 mesh, with the empty bands raised by HSE06's shift. Tauc's line is fitted where α is 30,000 to 200,000 per cm, and no gap is given where it ends well below the cells' lowest transitions. The index is at 633 nm, from our DFT code's ε∞, with that spectrum's dispersion.", "check_against_measurements": {"summary": "Against measurements on dense films and bulk glasses of oxides and oxynitrides, this method's mean error, and its root-mean-square error in a change, were: density 1% low and 5% (45 cases); Young's modulus 18% low and 21% (29 cases); index 1% high and 3% (34 cases); dielectric constant κ 3% low and 37% (76 cases); Tauc gap 13% low and 23% (31 cases, and 1 with no value). Over amorphous materials of all sorts, they were 1% high and 2% for 50 bond lengths, and 1% high and 13% for 53 coordination numbers. No formation energy or thermal conductivity was compared. Those cases had ε∞ from VASP's finite field at one k-point, so the index and κ with our DFT code's ε∞ haven't been compared with measurements.", "properties": {"density": {"bar": "met", "least_change_taken_as_resolved": "12%"}, "Young's modulus": {"bar": "missed, with an error in a change of 21% (23% among films), against a bar of 11% and 64% for predicting no change", "least_change_taken_as_resolved": "26%"}, "refractive index": {"bar": "missed, with an error in a change of 4.1% among films, against a bar of 3.5% and 19% for predicting no change", "least_change_taken_as_resolved": "7%"}, "dielectric constant κ": {"bar": "missed, with an error in a change of 37% (45% among films), against a bar of 15% and 90% for predicting no change", "least_change_taken_as_resolved": "57%"}, "mean bond length": {"bar": "missed, with an error in a change of 2.7% among films, against a bar of 2% and 22% for predicting no change", "least_change_taken_as_resolved": "4%"}, "mean coordination number": {"bar": "missed, with an error in a change of 13% (15% among films), against a bar of 10% and 69% for predicting no change", "least_change_taken_as_resolved": "17%"}}}, "atoms_in_the_cell": {"Ga": 10, "Mg": 3, "O": 64, "Sn": 23}, "density_g_per_cm3": 5.84, "youngs_modulus_gpa": 109.555, "mean_coordination": 5.306, "mean_bond_length_angstrom": 2.027, "formation_energy_ev_per_atom": -1.849, "static_dielectric_constant": 11.857, "refractive_index": 2.032, "bulk_modulus_gpa": 88.116, "shear_modulus_gpa": 42.372, "electronic_dielectric_constant": 3.943, "hse06_gap_between_levels_at_gamma_ev": 2.404, "failures": [], "structure_from_the_learned_potential": {"cubic_cell_side_angstrom": 10.908, "positions_angstrom": {"Ga": [[3.943, 2.539, 3.107], [4.392, 7.059, 10.677], [5.531, 1.498, 5.74], [0.34, 5.616, 7.069], [5.99, 4.598, 5.496], [7.01, 2.622, 3.134], [1.747, 0.095, 9.467], [6.268, 8.947, 2.379], [0.602, 8.764, 1.173], [5.087, 7.163, 4.848]], "Mg": [[8.927, 0.185, 1.593], [1.578, 5.839, 10.382], [3.428, 8.622, 2.357]], "O": [[9.314, 1.676, 0.227], [3.985, 0.587, 6.026], [3.515, 0.512, 10.038], [7.18, 7.438, 1.787], [1.848, 10.12, 7.81], [10.482, 6.634, 5.66], [3.613, 1.301, 1.714], [3.046, 7.371, 3.852], [4.846, 9.707, 1.61], [1.96, 9.714, 1.942], [8.289, 9.602, 9.445], [5.575, 8.452, 10.442], [4.004, 3.85, 1.683], [8.503, 7.908, 4.47], [1.069, 5.398, 3.92], [9.62, 9.158, 1.059], [10.829, 3.136, 3.355], [2.301, 1.785, 3.878], [7.097, 3.459, 1.451], [6.786, 4.311, 3.803], [10.168, 4.4, 0.295], [1.938, 6.493, 6.554], [0.885, 1.595, 8.814], [7.622, 8.59, 6.919], [6.779, 6.279, 5.595], [1.38, 1.526, 0.517], [0.6, 9.883, 10.348], [5.911, 10.128, 8.617], [0.278, 5.739, 8.877], [5.823, 6.512, 8.422], [8.307, 1.422, 3.144], [9.672, 0.37, 7.75], [3.32, 4.073, 4.096], [3.26, 7.11, 1.18], [9.195, 2.527, 5.785], [0.16, 7.791, 2.916], [7.306, 1.848, 8.735], [3.115, 6.877, 9.368], [10.375, 8.464, 7.688], [9.06, 5.37, 7.338], [9.876, 3.287, 8.831], [7.561, 4.284, 9.84], [5.138, 6.253, 3.046], [0.815, 3.819, 6.516], [6.92, 0.255, 6.094], [4.061, 4.493, 8.26], [5.254, 2.808, 10.261], [8.954, 5.807, 2.437], [6.765, 0.558, 0.513], [5.484, 1.819, 3.854], [0.3, 7.357, 0.009], [7.836, 9.782, 2.879], [4.286, 8.152, 6.53], [10.688, 0.367, 2.793], [0.548, 1.048, 5.824], [1.563, 5.189, 1.449], [8.548, 7.077, 9.617], [4.432, 5.657, 5.719], [9.472, 10.329, 5.172], [1.505, 9.239, 5.375], [5.56, 5.662, 0.206], [1.966, 3.728, 10.196], [5.933, 3.093, 6.435], [5.741, 8.826, 4.226]], "Sn": [[10.064, 8.554, 9.688], [10.705, 4.885, 2.245], [1.216, 7.3, 4.699], [10.513, 2.24, 7.263], [9.878, 1.342, 4.361], [1.665, 0.716, 2.3], [9.302, 5.188, 9.352], [8.56, 6.888, 6.206], [7.57, 9.632, 4.961], [3.37, 2.577, 0.096], [6.87, 8.182, 8.879], [3.217, 5.566, 2.583], [9.049, 7.885, 2.545], [1.475, 3.516, 4.663], [0.1, 2.677, 10.403], [0.026, 10.072, 6.635], [5.659, 4.586, 9.348], [3.222, 9.799, 6.431], [7.438, 2.324, 10.647], [6.7, 5.428, 2.005], [7.7, 0.111, 8.043], [5.231, 10.493, 10.609], [3.74, 6.324, 7.511]]}}, "structure_relaxed_by_dft": {"cubic_cell_side_angstrom": 10.876, "positions_angstrom": {"Ga": [[3.931, 2.547, 3.101], [4.387, 7.038, 10.63], [5.512, 1.511, 5.761], [0.327, 5.617, 7.052], [5.985, 4.581, 5.493], [7.003, 2.615, 3.126], [1.749, 0.105, 9.459], [6.248, 8.925, 2.333], [0.624, 8.74, 1.19], [5.085, 7.138, 4.848]], "Mg": [[8.891, 0.179, 1.562], [1.572, 5.833, 10.372], [3.453, 8.609, 2.397]], "O": [[9.304, 1.66, 0.213], [3.964, 0.586, 6.006], [3.524, 0.529, 9.985], [7.163, 7.425, 1.72], [1.85, 10.063, 7.809], [10.445, 6.724, 5.692], [3.608, 1.307, 1.697], [3.031, 7.314, 3.838], [4.821, 9.714, 1.591], [1.982, 9.684, 1.979], [8.246, 9.576, 9.434], [5.578, 8.43, 10.419], [4.04, 3.853, 1.661], [8.429, 7.862, 4.427], [0.906, 5.365, 3.965], [9.579, 9.13, 1.026], [10.822, 3.069, 3.286], [2.297, 1.775, 3.878], [7.104, 3.447, 1.441], [6.778, 4.31, 3.797], [10.132, 4.382, 0.301], [1.933, 6.469, 6.518], [0.893, 1.598, 8.77], [7.584, 8.586, 6.896], [6.75, 6.276, 5.61], [1.369, 1.486, 0.494], [0.624, 9.834, 10.342], [5.866, 10.094, 8.574], [0.282, 5.734, 8.867], [5.793, 6.485, 8.386], [8.281, 1.39, 3.132], [9.643, 0.368, 7.732], [3.269, 4.101, 4.062], [3.263, 7.122, 1.176], [9.184, 2.532, 5.728], [0.146, 7.792, 2.915], [7.301, 1.828, 8.694], [3.088, 6.874, 9.334], [10.32, 8.447, 7.719], [9.031, 5.363, 7.316], [9.84, 3.284, 8.8], [7.544, 4.263, 9.787], [5.154, 6.257, 3.029], [0.803, 3.811, 6.503], [6.91, 0.266, 6.063], [3.997, 4.468, 8.278], [5.259, 2.775, 10.211], [8.912, 5.785, 2.401], [6.774, 0.544, 0.499], [5.466, 1.84, 3.873], [0.277, 7.304, 0.053], [7.819, 9.759, 2.852], [4.289, 8.12, 6.524], [10.659, 0.325, 2.759], [0.555, 1.028, 5.813], [1.569, 5.191, 1.486], [8.501, 7.046, 9.616], [4.412, 5.613, 5.71], [9.448, 10.264, 5.16], [1.515, 9.21, 5.358], [5.557, 5.63, 0.184], [1.958, 3.73, 10.197], [5.922, 3.104, 6.494], [5.7, 8.816, 4.19]], "Sn": [[10.019, 8.53, 9.716], [10.663, 4.851, 2.243], [1.2, 7.281, 4.67], [10.471, 2.232, 7.235], [9.866, 1.303, 4.331], [1.664, 0.717, 2.289], [9.278, 5.179, 9.331], [8.529, 6.892, 6.193], [7.536, 9.612, 4.92], [3.386, 2.574, 0.083], [6.847, 8.148, 8.855], [3.254, 5.563, 2.548], [9.016, 7.861, 2.514], [1.445, 3.506, 4.644], [0.107, 2.667, 10.363], [0.029, 10.023, 6.635], [5.65, 4.552, 9.281], [3.218, 9.762, 6.425], [7.436, 2.316, 10.601], [6.695, 5.414, 1.978], [7.674, 0.085, 8.008], [5.225, 10.473, 10.566], [3.709, 6.293, 7.486]]}}, "run_times": ["r²SCAN response to a field in our DFT code, 4 runs (100 to 102 atoms): 27 to 33 s each on one H100."]}